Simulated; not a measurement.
{"film": "amorphous HfAl₂O₅", "guest": "Mo", "method": "Plane-wave PAW DFT in our DFT code, at Γ, in fixed periodic cells with one added atom of the guest. Many starts were proposed by a learned potential, and r²SCAN found every structure here, with a cutoff of 330 eV, coarse grids and a held total spin. Energies are single points at those structures, with a free spin and the program's search for lower electronic states, in r²SCAN, r²SCAN+rVV10 and PBEsol at 570 eV, and in HSE06 and DD-PBE0 at 510 eV. (The cutoffs are smooth, and the program's warnings quote their upper ends, 10% higher.) Another method may prefer another site, spin or path than r²SCAN's. DD-PBE0 is PBE0 with 1/ε∞ of exact exchange, here 0.3. A full shell with a wide gap was tested for a magnetic state only in r²SCAN. There is no spin–orbit coupling, and no thermal or zero-point term. A cell's highest filled and lowest empty Kohn–Sham levels are given where they lie at the guest, shifted for its images, which can put them outside the gap.", "cells": "The film is modelled by 6 periodic cells, with no surface, which were chosen from 8 for a low energy and a wide gap. First the learned potential PET-MAD-S 1.6 quenched them from the melt at a median rate of about 70 K/ps, with springs to keep hot anions from pairing. r²SCAN, in an earlier build of our DFT code, then aged each by keeping whichever of over 100 local disturbances lowered it, and r²SCAN+rVV10 relaxed it to zero stress. This record uses 2 of them.", "check_against_measurements": "We found no measured energy of solution or charge level to check these against. Ten ions' bonds in silica, two silicate glasses and As₂Se₃ were a mean of 3.7% from those in X-ray absorption, and mostly too long, which missed our mark of 3%. The measured ions have compensating charges nearby, which these lack, and six are in a glass of another composition.", "known_errors": "Cells scatter by a median 0.14 eV, and in 10 trials another seed's first search moved the stablest energy by a mean of 0.15 eV (each about 6% of a typical one), and at worst by 0.65 eV. In cells four times as large, 9 energies at charge +1 moved by a mean of 0.02 eV (about 1%), 16 at +2 by 0.10 eV (2%), and 10 at higher charges by 0.25 eV (5%), and at worst by 0.53 eV. About a tenth of charged sites have a potential that is centred away from the guest, and can be further off. VASP's r²SCAN, at the same structures, differed from 21 energies of solution by a mean of 0.04 eV (1.5%). A search twice as hard found a site over 0.1 eV lower for 16 of 81 charges, and ended that much higher for 3. Real films have rarer and deeper sites, and other defects, than a few small cells do, and their density may differ.", "film_alone": {"atoms_in_a_cell": {"Al": 28, "Hf": 14, "O": 70}, "density_g_per_cm3": 5.83, "r²SCAN_permittivity_at_Γ_as_a_median_of_three_cells": {"static": 13.56, "optical": 3.38}, "gap_at_Γ_eV": {"r²SCAN": 4.77, "r²SCAN+rVV10": 4.72, "PBEsol": 4.12, "HSE06": 5.89, "DD-PBE0": 7.15}}, "definitions": "An energy of solution is that of moving one atom from its own crystal (bcc Mo, relaxed in each semilocal method on a dense mesh), or from the vacuum, to the lowest site found in a cell. Any electrons go to or from the middle of that method's gap. A real contact sets another Fermi level, and each eV higher adds the charge × 1 eV, so a negative energy needn't mean that the metal dissolves. A charge is the whole cell's, and needn't be the guest's oxidation state. Its images are corrected by Kumagai and Oba's scheme. Charges from 0 to +5 were tried. A learned potential relaxed over 100 starts in a cell, in its voids and its bonds, and at each charge r²SCAN relaxed the lowest few and some others. In cell 1 r²SCAN also started from low sites found there for Sn, In and Fe. In cell 2 r²SCAN also started from low sites found there for Rh, Al and Ru. The guest replaces no atom, so a slow reaction with the film could end lower. A charge has values only if r²SCAN leaves no loose electron, hole or spin in the film in at least half of the cells, though the film's own bonds may take up or give a pair of electrons. A level under 0 or over the gap lies in a band. Two of the film's atoms count as bonded up to 0.33 Å over their covalent radii's sum, unless both are Si, Ge, B or P and they share two or more N, O or C neighbours. A bond is listed as broken or made only if their distance also changes by over 0.5 Å, and a metal's contacts with metals, Si or Ge aren't listed.", "stablest_charge_at_mid-gap": {"r²SCAN": "+2", "HSE06": "+3", "DD-PBE0": "+3"}, "its_mean_energy_of_solution_eV": {"from_the_free_atom": {"r²SCAN+rVV10": -4.42, "PBEsol": -4.81, "DD-PBE0": -4.54}}, "references'_moments_μB": {"the_free_atom": 6.0}, "mean_charge_levels_over_the_valence_edge_eV": {"r²SCAN": {"+5/+4": 1.5, "+4/+3": 1.97, "+2/+1": 2.82}, "r²SCAN+rVV10": {"+5/+4": 1.5, "+4/+3": 1.97, "+3/+2": 2.34, "+2/+1": 2.82, "+1/0": 3.41}, "PBEsol": {"+5/+4": 1.6, "+4/+2": 2.03, "+1/0": 2.84}, "HSE06": {"+5/+4": 2.16, "+4/+3": 2.7, "+3/+2": 3.24, "+2/+1": 3.65, "+1/0": 4.32}, "DD-PBE0": {"+5/+4": 2.76, "+4/+3": 3.33, "+3/+2": 4.0, "+2/+1": 4.4, "+1/0": 5.1}}, "methods_agree_on": {"the_stablest_charge": false, "the_sign_from_its_crystal": true, "the_sign_from_the_free_atom": true}, "by_charge": {"0": {"mean_from_its_crystal_eV": {"r²SCAN": 3.24, "PBEsol": 3.21}, "mean_from_the_free_atom_eV": {"r²SCAN+rVV10": -2.92, "PBEsol": -3.91, "HSE06": -1.92}, "r²SCAN_lowest_sites": {"cell 1": {"film's_bonds_changed": {"broken": {"Al–O": 5, "Hf–O": 4}, "made": {"Al–O": 2, "Hf–O": 7}}, "guest's_Bader_charge_e": 0.93, "cell's_moment_μB": 0, "highest_filled_level": {"over_the_film's_valence_edge_eV": 2.62, "share_on_the_guest": 0.46}}, "cell 2": {"film's_bonds_changed": {"broken": {"Al–O": 9, "Hf–O": 8}, "made": {"Al–O": 13, "Hf–O": 5}}, "guest's_Bader_charge_e": 0.74, "cell's_moment_μB": 2.0, "highest_filled_level": {"over_the_film's_valence_edge_eV": 3.09, "share_on_the_guest": 0.43}, "lowest_empty_level": {"over_the_film's_valence_edge_eV": 4.35, "share_on_the_guest": 0.43}}}}, "+1": {"mean_from_its_crystal_eV": {"r²SCAN+rVV10": 2.02, "PBEsol": 2.43}, "mean_from_the_free_atom_eV": {"r²SCAN": -3.43, "r²SCAN+rVV10": -3.97, "PBEsol": -4.69, "HSE06": -3.29, "DD-PBE0": -3.29}, "r²SCAN_lowest_sites": {"cell 1": {"from_its_crystal_eV": 3.11, "charge_correction_in_that_eV": 0.09, "film's_bonds_changed": {"broken": {"Al–O": 4}, "made": {"Al–O": 1}}, "guest's_Bader_charge_e": 1.13, "cell's_moment_μB": 1.0, "guest's_Hirshfeld_moment_μB": 0.86, "highest_filled_level": {"over_the_film's_valence_edge_eV": 2.65, "share_on_the_guest": 0.56}, "lowest_empty_level": {"over_the_film's_valence_edge_eV": 4.04, "share_on_the_guest": 0.47}}, "cell 2": {"charge_correction_in_that_eV": 0.11, "film's_bonds_changed": {"broken": {"Al–O": 10, "Hf–O": 8}, "made": {"Al–O": 13, "Hf–O": 5}}, "guest's_Bader_charge_e": 1.04, "cell's_moment_μB": 3.0, "highest_filled_level": {"over_the_film's_valence_edge_eV": 2.1, "share_on_the_guest": 0.69}, "lowest_empty_level": {"over_the_film's_valence_edge_eV": 3.72, "share_on_the_guest": 0.38}}}}, "+2": {"mean_from_the_free_atom_eV": {"r²SCAN+rVV10": -4.42, "PBEsol": -4.81, "HSE06": -3.99, "DD-PBE0": -4.12}, "r²SCAN_lowest_sites": {"cell 1": {"charge_correction_in_that_eV": 0.51, "film's_bonds_changed": {"broken": {"Al–O": 10, "Hf–O": 3}, "made": {"Al–O": 5, "Hf–O": 5}}, "guest's_Bader_charge_e": 1.42, "cell's_moment_μB": 4.0, "guest's_Hirshfeld_moment_μB": 3.28, "highest_filled_level": {"over_the_film's_valence_edge_eV": 2.27, "share_on_the_guest": 0.69}}, "cell 2": {"charge_correction_in_that_eV": 0.45, "film's_bonds_changed": {"broken": {"Al–O": 10, "Hf–O": 8}, "made": {"Al–O": 13, "Hf–O": 5}}, "guest's_Bader_charge_e": 1.41, "cell's_moment_μB": 2.0, "guest's_Hirshfeld_moment_μB": 1.64, "highest_filled_level": {"over_the_film's_valence_edge_eV": 1.49, "share_on_the_guest": 0.67}, "lowest_empty_level": {"over_the_film's_valence_edge_eV": 3.14, "share_on_the_guest": 0.52}}}}, "+3": {"mean_from_its_crystal_eV": {"r²SCAN+rVV10": 1.58}, "mean_from_the_free_atom_eV": {"r²SCAN+rVV10": -4.41, "PBEsol": -4.7, "DD-PBE0": -4.54}, "r²SCAN_lowest_sites": {"cell 1": {"from_its_crystal_eV": 1.84, "charge_correction_in_that_eV": 1.14, "film's_bonds_changed": {"broken": {"Al–O": 10, "Hf–O": 4}, "made": {"Al–O": 7, "Hf–O": 4}}, "guest's_Bader_charge_e": 1.9, "cell's_moment_μB": 3.0, "guest's_Hirshfeld_moment_μB": 2.51, "highest_filled_level": {"over_the_film's_valence_edge_eV": 0.38, "share_on_the_guest": 0.72}, "lowest_empty_level": {"over_the_film's_valence_edge_eV": 3.19, "share_on_the_guest": 0.69}}, "cell 2": {"charge_correction_in_that_eV": 0.86, "film's_bonds_changed": {"broken": {"Al–O": 7, "Hf–O": 5}, "made": {"Al–O": 7, "Hf–O": 3}}, "neighbours_Å": "O 2.04, O 2.08, O 2.12, O 2.12, O 2.16, O 2.29", "guest's_Bader_charge_e": 1.87, "cell's_moment_μB": 3.0, "guest's_Hirshfeld_moment_μB": 2.29, "highest_filled_level": {"over_the_film's_valence_edge_eV": 1.57, "share_on_the_guest": 0.63}, "lowest_empty_level": {"share_on_the_guest": 0.49}}}}}, "doubts": ["The cells are too small for a higher charge, which may be stabler.", "Some of these results are doubtful; see the notes after them."], "notes_on_the_results": {"doubts": ["At charge 0 in cell 1, the film ends 0.44 eV lower in r²SCAN once the guest is taken out again, and that gain isn't counted.", "At charge +1 in cell 1, a site that was lower only by the film's own settling was passed over.", "At charge +2 in cell 1, the film ends 0.95 eV lower in r²SCAN once the guest is taken out again, and that gain isn't counted.", "At charge +2, the cells' sites rank quite differently in PBEsol than in r²SCAN, so the mean there is probably too high, and its levels unsure.", "At charge +3 in cell 1, the film ends 1.00 eV lower in r²SCAN once the guest is taken out again, and that gain isn't counted.", "At charge +3 in cell 2, a site that was lower only by the film's own settling was passed over.", "At charge +4 in cell 1, a site that was lower only by the film's own settling was passed over.", "At charge +4 in cell 2, the film ends 0.23 eV lower in r²SCAN once the guest is taken out again, and that gain isn't counted.", "At charge +5 in cell 2, the film ends 0.08 eV lower in r²SCAN once the guest is taken out again, and that gain isn't counted."]}, "run_times": ["the guest's starting places, by geometry alone, 2 runs: 9 to 10 s each on 4 vCPUs (Intel Xeon).", "relaxations with a learned potential, and not DFT, 24 runs (113 atoms): 7 to 27 s each on one shared H100.", "relaxations at each charge, in r²SCAN at the searches' cutoff, in our DFT code, 2 runs (113 atoms): 2,865 to 9,469 s each on 16 vCPUs (AMD EPYC, Intel Xeon).", "relaxations at each charge, in r²SCAN at the searches' cutoff, in our DFT code, 14 runs (113 atoms): 751 to 6,562 s each on 4 vCPUs (AMD EPYC, AMD EPYC 9755, AMD EPYC 9845, Intel Xeon).", "relaxations of the film with the guest taken out, in r²SCAN at the searches' cutoff, in our DFT code, 15 runs (112 atoms): 125 to 651 s each on 4 vCPUs (AMD EPYC, AMD EPYC 9755, AMD EPYC 9845, Intel Xeon).", "single points in r²SCAN, with the search for lower states, in our DFT code, 15 runs (112 atoms): 104 to 654 s each on 8 vCPUs (AMD EPYC 9755).", "single points in r²SCAN, then r²SCAN+rVV10, then PBEsol, with the search for lower states, in our DFT code, 14 runs (112 to 113 atoms): 82 to 486 s each on 8 vCPUs (AMD EPYC, AMD EPYC 9755, Intel Xeon).", "single points in HSE06, then DD-PBE0, with the search for lower states, in our DFT code, 2 runs (112 atoms): 20 to 22 s each on one H200.", "single points in HSE06, then DD-PBE0, with the search for lower states, in our DFT code, 12 runs (113 atoms): 28 to 49 s each on one H100.", "the free atom in r²SCAN, in our DFT code (1 atoms): 24 s on 8 vCPUs (AMD EPYC).", "the free atom in r²SCAN+rVV10, in our DFT code (1 atoms): 32 s on 8 vCPUs (AMD EPYC).", "the free atom in PBEsol, in our DFT code (1 atoms): 15 s on 8 vCPUs (AMD EPYC).", "the free atom in HSE06, in our DFT code (1 atoms): 23 s on 8 vCPUs (AMD EPYC).", "the free atom in DD-PBE0, in our DFT code (1 atoms): 25 s on 8 vCPUs (AMD EPYC).", "the guest's own crystal, relaxed in r²SCAN, in our DFT code (1 atoms): 11 s on 8 vCPUs (AMD EPYC).", "the guest's own crystal, relaxed in r²SCAN+rVV10, in our DFT code (1 atoms): 14 s on 8 vCPUs (AMD EPYC).", "the guest's own crystal, relaxed in PBEsol, in our DFT code (1 atoms): 8 s on 8 vCPUs (AMD EPYC)."]}